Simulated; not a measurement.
{"formula": "W4Rh5Cu", "space_group": "Pmmm", "property": "orbital make-up of the electronic states", "method": {"name": "r²SCAN, with Löwdin's projections of the states", "program": "our DFT code", "known_error": "In our tests on 61 crystals, our DFT code and VASP agreed within 0.05 eV on a centre and 1 point on a share nine times in ten, but another choice of orbitals often changes a share by 10 to 60% of itself, and typically moves a centre by 0.1 eV, or by 0.3 for an early metal's d and 0.7 for a metal's p."}, "notes": ["Our DFT code projects the states on free atoms' orbitals, made orthogonal by Löwdin's method, and our own script averages over energy, so counts and shares are approximate.", "A shell's centre is the mean energy of the middle 80% of its filled states, over all its element's atoms, and its marks are the means around their 10% and 90% points. Its count includes its share of the bonds, so a formally empty shell has one too.", "Energies are from the Fermi level, and states are counted down to −12 eV, or −17 for W 5d. A shell may have gaps between its marks, so its centre is a mean and needn't be a level. Weight in a distant band can pull a mark far out, and the centre too.", "Densities of states are of both spins, and are converged to about 5%, except beside narrow peaks and in dips. Those at the Fermi level are averaged over about 0.1 eV, so beside a steep edge they take in its tail.", "The rest of the states lies in shells that aren't named, such as most elements' outer s, or in no orbital, as between the atoms. Most metals' empty p shells aren't projected on, so their neighbours' counts and shares take in part of that weight.", "These states are calculated without spin–orbit coupling, which would split W 5d."], "structure": {"cell": {"a": 2.737, "b": 3.835, "c": 13.615}, "sites": [["W", "2q", 0, 0, 0.1011], ["W", "2q", 0, 0, 0.3056], ["Rh", "1f", 0.5, 0.5, 0], ["Rh", "2t", 0.5, 0.5, 0.2002], ["Rh", "2t", 0.5, 0.5, 0.4025], ["Cu", "1c", 0, 0, 0.5]], "relaxed_in": "r²SCAN", "starting_structure": "a calculated one from the Alexandria database"}, "values": {"filled_shells": {"W 5d": {"electrons_per_atom": 4.8, "centre_eV": -3.08, "lower_mark_eV": -5.7, "upper_mark_eV": -0.6}, "Rh 4d": {"electrons_per_atom": 8.2, "centre_eV": -3.24, "lower_mark_eV": -5.5, "upper_mark_eV": -1.1}, "Cu 3d": {"electrons_per_atom": 9.7, "centre_eV": -2.86, "lower_mark_eV": -4.4, "upper_mark_eV": -1.5}}, "states_at_the_fermi_level_per_eV_per_atom": 0.6, "mean_states_per_eV_per_atom_in_ranges_from_the_fermi_level": {"−1.5 to 0 eV": 0.92, "−0.3 to 0 eV": 0.63, "0 to 0.3 eV": 0.56, "0 to 1.5 eV": 0.69}, "shares_at_the_fermi_level_percent": {"W 5d": 50, "Rh 4d": 33, "Cu 3d": 4, "the rest": 13}, "states_at_the_fermi_level_per_eV_per_atom_of_its_element": {"W 5d": 0.76, "Rh 4d": 0.39, "Cu 3d": 0.21}}, "ground_state": {"method": "r²SCAN", "program": "our DFT code", "energy_above_hull_meV_per_atom": 72, "magnetic_order": "none"}, "notes_on_the_results": {"notes": ["Within 1.5 eV of the Fermi level the density of states, per eV and atom and averaged over about 0.1 eV, is highest (1.44) at the lower end of that range. Within 1.5 eV of the Fermi level it is lowest (0.44) at +0.40 eV."]}, "run_times": {"this_property": ["Our DFT code, r²SCAN single point with density of states (10 atoms, 351 k-points, 2,040-point k-mesh for the density of states): 38 s on 16 vCPUs (Intel Xeon)."]}}